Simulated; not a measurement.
{"formula": "BaSrY4O8", "space_group": "Pmc2_1", "property": "spin–orbit splittings at the band edges", "method": {"name": "r²SCAN with spin–orbit coupling", "program": "dft", "known_error": "In our tests on 11 semiconductors with no atom heavier than tellurium, r²SCAN's split-off energies were typically 5% under the measured ones (in Carrier and Wei, arXiv:cond-mat/0403409), while its gaps are usually too narrow, and its spin splittings have had only one test against measurement (Sakano et al., arXiv:1205.3005)."}, "notes": ["The bands, and so the gap, were made self-consistent with spin–orbit coupling, with no atom moved.", "The remaining notes are on the crystal's structure and ground state.", "The gap in r²SCAN is typically 20 to 30% too narrow, by our tests."], "structure": {"cell": {"a": 3.432, "b": 12.039, "c": 10.248}, "sites": [["Ba", "2a", 0, 0.1, 0], ["Sr", "2b", 0.5, 0.3987, 0.4934], ["Y", "2a", 0, 0.1428, 0.6709], ["Y", "2a", 0, 0.3628, 0.17], ["Y", "2b", 0.5, 0.1438, 0.3256], ["Y", "2b", 0.5, 0.3658, 0.8209], ["O", "2a", 0, 0.0337, 0.2654], ["O", "2a", 0, 0.2732, 0.3703], ["O", "2a", 0, 0.3304, 0.67], ["O", "2a", 0, 0.4233, 0.9573], ["O", "2b", 0.5, 0.0893, 0.5372], ["O", "2b", 0.5, 0.1793, 0.8165], ["O", "2b", 0.5, 0.2345, 0.129], ["O", "2b", 0.5, 0.4663, 0.2315]], "relaxed_in": "r²SCAN", "starting_structure": "a calculated one from the Materials Project"}, "values": {"r²SCAN_gap_without_the_coupling_eV": 4.0, "r²SCAN_gap_with_the_coupling_eV": 4.0, "valence_top_at": "Γ", "conduction_bottom_at": "Γ", "valence_spin_splitting_meV": 0, "valence_spin_splitting_coefficient_α_eV_Å": "under 0.05", "conduction_spin_splitting_meV": 0, "conduction_spin_splitting_coefficient_α_eV_Å": "under 0.05"}, "ground_state": {"method": "r²SCAN", "program": "dft", "energy_above_hull_meV_per_atom": 4, "magnetic_order": "none"}, "notes_on_the_results": {"notes": ["Without the coupling, neither edge is a threefold level that lies clear of the other bands, so no split-off energy is given.", "Spins at the valence edge: the band's two branches lie within 1 meV of each other. Near Γ they have no splitting that is linear in k, or one with a coefficient under 0.05 eV Å. The fit gives about 0.007, which is too small to be resolved here.", "Spins at the conduction edge: the band's two branches lie within 1 meV of each other. Near Γ they have no splitting that is linear in k, or one with a coefficient under 0.05 eV Å. The fit gives about 0.005, which is too small to be resolved here."]}, "run_times": {"this_property": ["r²SCAN+SOC single point with band energies (28 atoms, 24 k-points, with a search for the band edges over many further k-points): 3.2 min on 16 vCPUs (AMD EPYC)."]}}